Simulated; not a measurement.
{"subject": "A step of wet etching: the Si–Si bond of Si(SiH₃)(OH)₂–SiH₃, attacked in water by H₂SO₅, as an oxidant, with 3 further water molecules", "context": "The cluster is a free molecule that stands for one site of silicon, with no lattice to hold it. The etchant is met in sulfuric acid with H₂O₂. Clusters and etchants are crossed systematically, so this needn't be a workable etch, and one step's rate isn't a film's etch rate.", "cluster_smiles": "O[Si:1](O)([SiH3])[SiH3:2]", "etchant_smiles": "[OH:3][O:4]S(O)(=O)=O", "numbered_atoms": "1 is the centre, 2 leaves it, and 3 or an atom like it attacks, and parts from 4. Protons on N, O, S and halogens are free to move, so the names are of the starting forms.", "total_charge": 0, "method": {"search": "A learned potential (OrbMol-v2), with a correction for the solvent that we fitted to DFT, searched at random for the complexes, intermediates and saddles, with protons passing directly or by way of the other molecules. It kept only paths on which the named etchant breaks the named bond, though a water may bind the centre too, and which leave the cluster's other bonds whole. So an attack by another of the molecules, on another bond or on a capping group may be faster. Most of that search ran on a quicker network that we taught to copy the potential, which then refined the lowest. A further search sought only a 1,2-shift, in which the oxidant's O binds one end of the bond, and the other end moves on to it as the oxidant splits. All structures are closed shells, so no path by way of radicals, or of the solid's own electrons and holes, was searched.", "structures_and_vibrations": "B3LYP-D4 in PySCF, in a C-PCM continuum of water with SMD's radii (but at least 2 Å for metals), then converged the lowest candidates, followed each saddle downhill to both its ends by relaxations in short steps, and gave the vibrations, by differences of its forces. Its basis is def2-SVP on H to F, and def2-TZVP on heavier atoms without the main groups' f functions, with diffuse functions on N, chalcogens and halogens. Every structure, vibration and energy here is from DFT or beyond. ", "energies": "Final energies are single points by PySCF, in the def2-TZVPD basis with density fitting, in SMD's continuum of water at 25 °C, with SMD18's radii for Br and I and at least 2 Å for each metal. Elements past Kr have def2's scalar-relativistic core potentials, and there is no other relativity, no spin–orbit coupling and no counterpoise correction. The second continuum is C-PCM, with 1.2 times the van der Waals radii (1.32 Å for H, and at least 2.4 Å for metals) and no surface tensions. The values in a vacuum are on the same structures. There most ions with two or more negative charges don't bind their last electrons, which only the basis holds in. CCSD(T) is a composite estimate of its basis limit in a vacuum, with ωB97M-V's solvation energy added: Hartree–Fock in quadruple zeta, MP2's correlation extrapolated from triple and quadruple zeta (both by PySCF), and Psi4's DLPNO-CCSD(T) less its local MP2 in triple zeta, with its normal cut-offs, but for a tight one on pairs and looser ones on triples. The bases are jun-cc-pV(n+d)Z for H, B to F and Al to Cl, cc-pwCVnZ for the d block, and aug-cc-pwCVnZ less its highest diffuse shell for the heavier p block, with core potentials from Cu on. The d block's outer cores and the heavier p block's d shells are correlated, and other cores are frozen. On 14 small reactions of ours, the local approximation was 0.014 eV (0.6% of their mean size) from canonical CCSD(T) on average, and at most 0.04 eV (3%), and bound every complex a little too weakly. ωB97M-V was repeated in def2-QZVPPD, as a check of the basis. Psi4 repeated ωB97M-V as a second code, with PCMSolver's IEF-PCM on the same spheres, in the median of five tilings. It began from PySCF's orbitals in a small basis, and took from PySCF SMD's surface tensions and any core potentials' integrals.", "charges_and_bond_orders": "Charges, Wiberg's bond orders (both in intrinsic atomic orbitals) and frontier levels are ωB97M-V's in SMD. Atoms are numbered by their lines in that point's own structure, and angles are in degrees.", "free_energies": "A free energy adds to each method's energy the zero-point and thermal terms of a rigid rotor and harmonic oscillator, with Grimme's free-rotor entropy for soft modes, at 1 mol/L. Each state is the lowest arrangement that was found for it, with no symmetry number or entropy of conformers, so values are for one bond. Changes of conformer and of hydrogen bonds, the moves of protons away from an intermediate's centre or within the reactants' and products' complexes, and a metal's uptake of water are all taken to be fast.", "barriers_and_rates": "The barrier is the largest rise in free energy along the path, from the separate reactants, their complex, or any intermediate that is reached before that rise's top. B3LYP-D4, with estimated thermal terms, judges which minima off the path are so reached. But where such a minimum seemed deep enough to raise the barrier, and its way in lay within about 30 kJ/mol of that top, ωB97M-V at 25 °C settles it for all methods. Every method's barrier is along the path that is lowest by ωB97M-V, which needn't be its own lowest. Rates are Eyring's, with no tunnelling or recrossing. The continuum is that of pure water at 25 °C at every temperature, which is a rough stand-in for a hot or concentrated bath, and its own entropy is counted in the energy. Bringing molecules together costs a gas's entropy here, so a barrier from the separate reactants probably grows too fast with temperature, by roughly 15 kJ/mol in 100 K, and these rates give no reliable activation energy."}, "known_errors": "These calculations missed their check against measurements, in every method. On 31 measured rates of molecules in water, ωB97M-V's barriers are 13 kJ/mol (17%) off on average, which is over a hundredfold in rate. It orders 49 of 53 clearly different pairs of molecules' rates rightly, but its differences are about as far off as the measured ones are large. Against 19 etch rates of Si, Ge and their compounds, each taken as one site's barrier, it's 27 kJ/mol (30%) off, and orders only 16 of 21 clear pairs rightly, so it doesn't predict selectivities. Its 22 activation energies are 30 kJ/mol (51%) too low on average. No molecule tested an oxidation, fluoride's attack on Si, or any bond of Si or Ge but Si–O, and nothing tested HfO₂, ZrO₂, a low-k film or any III–V compound but AlN. For Si–Si and Si–H bonds, ωB97M-V's barriers are 4 kJ/mol (5%) off on average against five etch rates of silicon, in baths with no oxidant. In our oxidations by peroxides, ωB97M-V is on average 14 kJ/mol (about 12% of the barrier) above CCSD(T) at 100 highest saddles whose O–O is over 1.7 Å, by up to 49, but on average level with it at 292 shorter ones. So a barrier with a long O–O is probably too high, and its choice between two mechanisms with unlike O–O lengths is unreliable. The products' complex is the lowest oxidised form that was found, which may lie further steps beyond the last saddle. In our own tests, three new searches in place of the one, with an earlier and less thorough way of following them up, moved 102 barriers by 4 kJ/mol (6%) on average, 13 of them by over 10, and by at most 26. Converging and vibrating the structures again in a triple-zeta basis on every atom moved 21 smaller cases' barriers by 1.2 kJ/mol (1.4%) on average, and by at most 4. The forces leave out the grid's response. Adding it, on a finer grid, moved 34 structures' free energies by 0.3 kJ/mol on average (0.4% of a typical barrier), and by at most 3.", "separate_reactants": {"about": "The zero of every level is the cluster alone at 1 mol/L, and the etchant together with its waters at 1 mol/L, each in the continuum. That leaves out the coming together of HSO₅⁻ and H₃O⁺ from a dilute bath, whose free energy is +20 kJ/mol by ωB97M-V at 1 mol/L, from three waters round each.", "cluster": {"centre": "Si2", "centre's_charge": 1.08, "centre's_neighbours": [{"atoms": "Si2–Si5", "group": "SiH₃, which leaves", "length_ang": 2.353, "bond_order": 0.93, "charge": 0.33}, {"atoms": "Si2–O1", "group": "OH", "length_ang": 1.664, "bond_order": 0.75, "charge": -0.91, "hydrogen_bonds_accepted": 0, "angle_from_the_leaving_atom": 111}, {"atoms": "Si2–O3", "group": "OH", "length_ang": 1.664, "bond_order": 0.75, "charge": -0.91, "hydrogen_bonds_accepted": 0, "angle_from_the_leaving_atom": 104}, {"atoms": "Si2–Si4", "group": "SiH₃", "length_ang": 2.353, "bond_order": 0.93, "charge": 0.33, "angle_from_the_leaving_atom": 115}], "highest_filled_eV": -9.265, "lowest_empty_eV": 0.773}, "etchant_with_its_waters": {"molecules": "HSO₅⁻ + H₃O⁺ + 2 H₂O", "highest_filled_eV": -10.793}}, "mechanism": "oxidation in one step", "lowest_path_found": [{"point": "the reactants' complex", "molecules": "HSO₅⁻ + Si₃H₈O₂ + H₃O⁺ + 2 H₂O", "free_energy_at_25_C_kJ_per_mol": {"ωB97M-V": 18.5, "PBE0-D3(BJ)": 11.6, "r²SCAN-D4": 13.5, "LC-ωPBE-D3(BJ)": 16.2, "ωB97M-V in C-PCM": 18.7}, "energy_without_thermal_terms_by_ωB97M-V_kJ_per_mol": -41.9, "centre": "Si2", "centre's_charge": 1.03, "centre's_neighbours": [{"atoms": "Si2–Si5", "group": "SiH₃, which leaves", "length_ang": 2.353, "bond_order": 0.95, "charge": 0.35}, {"atoms": "Si2–O1", "group": "OH", "length_ang": 1.674, "bond_order": 0.73, "charge": -0.86, "hydrogen_bonds_accepted": 1, "angle_from_the_leaving_atom": 107}, {"atoms": "Si2–O3", "group": "OH", "length_ang": 1.671, "bond_order": 0.73, "charge": -0.87, "hydrogen_bonds_accepted": 1, "angle_from_the_leaving_atom": 111}, {"atoms": "Si2–Si4", "group": "SiH₃", "length_ang": 2.353, "bond_order": 0.94, "charge": 0.34, "angle_from_the_leaving_atom": 116}]}, {"point": "saddle 1", "what": "Between the two ends of its descents, Si2–O6 forms, Si5–O6 forms, Si2–Si5 breaks, O6–O7 breaks, H24 moves from O14 to O9 and H30 moves from O6 to O14.", "unstable_mode_per_cm": "169i", "that_mode_mostly_changes": ["O6–H30", "O9–H24", "Si2–O6", "O14–H30"], "free_energy_at_25_C_kJ_per_mol": {"ωB97M-V": 93.6, "PBE0-D3(BJ)": 86.4, "r²SCAN-D4": 66.1, "LC-ωPBE-D3(BJ)": 102.7, "ωB97M-V in C-PCM": 97.1}, "energy_without_thermal_terms_by_ωB97M-V_kJ_per_mol": 40.0, "centre": "Si2", "centre's_charge": 1.17, "centre's_neighbours": [{"atoms": "Si2–Si5", "group": "SiH₃, which leaves", "length_ang": 2.397, "bond_order": 0.82, "charge": 0.29}, {"atoms": "Si2–O1", "group": "OH", "length_ang": 1.706, "bond_order": 0.65, "charge": -0.83, "hydrogen_bonds_accepted": 1, "angle_from_the_leaving_atom": 116}, {"atoms": "Si2–O3", "group": "OH", "length_ang": 1.675, "bond_order": 0.73, "charge": -0.9, "hydrogen_bonds_accepted": 0, "angle_from_the_leaving_atom": 126}, {"atoms": "Si2–Si4", "group": "SiH₃", "length_ang": 2.418, "bond_order": 0.82, "charge": 0.22, "angle_from_the_leaving_atom": 93}, {"atoms": "Si2–O6", "group": "O(O)", "length_ang": 1.93, "bond_order": 0.37, "charge": -0.48, "hydrogen_bonds_accepted": 1, "angle_from_the_leaving_atom": 78}], "other_changing_bonds": [{"atoms": "Si5–O6", "length_ang": 2.745, "bond_order": 0.07}, {"atoms": "O6–O7", "length_ang": 1.518, "bond_order": 0.89}, {"atoms": "O6–H30", "length_ang": 1.375, "bond_order": 0.29}, {"atoms": "O9–H24", "length_ang": 1.78, "bond_order": 0.09}, {"atoms": "O14–H30", "length_ang": 1.098, "bond_order": 0.54}]}, {"point": "the products' complex", "molecules": "Si₃H₈O₃ + HSO₄⁻ + H₃O⁺ + 2 H₂O", "free_energy_at_25_C_kJ_per_mol": {"ωB97M-V": -539.8, "PBE0-D3(BJ)": -522.2, "r²SCAN-D4": -527.8, "LC-ωPBE-D3(BJ)": -534.7, "ωB97M-V in C-PCM": -546.4}, "energy_without_thermal_terms_by_ωB97M-V_kJ_per_mol": -604.8, "centre": "Si2", "centre's_charge": 1.54, "centre's_neighbours": [{"atoms": "Si2–Si5", "group": "SiH₃(O), which leaves", "length_ang": 3.167, "bond_order": 0, "charge": 1.03}, {"atoms": "Si2–O1", "group": "OH", "length_ang": 1.643, "bond_order": 0.74, "charge": -0.88, "hydrogen_bonds_accepted": 1}, {"atoms": "Si2–O3", "group": "OH", "length_ang": 1.666, "bond_order": 0.69, "charge": -0.86, "hydrogen_bonds_accepted": 1}, {"atoms": "Si2–Si4", "group": "SiH₃", "length_ang": 2.337, "bond_order": 0.91, "charge": 0.33}, {"atoms": "Si2–O6", "group": "O(Si)", "length_ang": 1.625, "bond_order": 0.75, "charge": -1.01, "hydrogen_bonds_accepted": 0}]}], "barrier": {"at_25_C_kJ_per_mol": {"ωB97M-V": 93.6, "PBE0-D3(BJ)": 86.4, "r²SCAN-D4": 66.1, "LC-ωPBE-D3(BJ)": 102.7, "ωB97M-V in C-PCM": 97.1}, "range_over_the_methods_kJ_per_mol": 36.6, "that_range_as_percent_of_ωB97M-V's_barrier": 39, "by_ωB97M-V_it_runs": "from the separate reactants to saddle 1", "its_parts_by_ωB97M-V_kJ_per_mol": {"energy_in_a_vacuum": -24.3, "the_continuum": 64.4, "zero_point_energy": -0.9, "thermal_enthalpy": -0.8, "minus_T_times_entropy": 55.3}, "the_same_rise_by_the_structures'_B3LYP-D4_kJ_per_mol": 91.8, "the_same_rise_in_repeats_kJ_per_mol": {"ωB97M-V/def2-QZVPPD": 95.9, "ωB97M-V by Psi4": 93.4}}, "rates": [{"celsius": 25, "barrier_by_ωB97M-V_kJ_per_mol": 93.6, "log10_of_the_rate_per_second_with_1_mol_per_L_of_etchant_with_its_parts_together": {"ωB97M-V": -3.6, "PBE0-D3(BJ)": -2.3, "r²SCAN-D4": 1.2, "LC-ωPBE-D3(BJ)": -5.2, "ωB97M-V in C-PCM": -4.2}}, {"celsius": 80, "barrier_by_ωB97M-V_kJ_per_mol": 104.2, "log10_of_the_rate_per_second_with_1_mol_per_L_of_etchant_with_its_parts_together": {"ωB97M-V": -2.5, "PBE0-D3(BJ)": -1.5, "r²SCAN-D4": 1.5, "LC-ωPBE-D3(BJ)": -3.9, "ωB97M-V in C-PCM": -3.1}}, {"celsius": 130, "barrier_by_ωB97M-V_kJ_per_mol": 113.8, "log10_of_the_rate_per_second_with_1_mol_per_L_of_etchant_with_its_parts_together": {"ωB97M-V": -1.8, "PBE0-D3(BJ)": -0.9, "r²SCAN-D4": 1.7, "LC-ωPBE-D3(BJ)": -3.0, "ωB97M-V in C-PCM": -2.3}}], "rival_saddles": [{"between_the_same_states_as": "saddle 1", "point": "saddle 2", "what": "Between the two ends of its descents, Si2–O6 forms, Si5–O6 forms, Si2–Si5 breaks, O6–O7 breaks and H23 moves from O6 to O7.", "unstable_mode_per_cm": "582i", "that_mode_mostly_changes": ["O6–O7", "Si5–O6", "Si2–O6"], "free_energy_at_25_C_kJ_per_mol": {"ωB97M-V": 125.7, "PBE0-D3(BJ)": 97.5, "r²SCAN-D4": 61.9, "LC-ωPBE-D3(BJ)": 146.1, "ωB97M-V in C-PCM": 122.0}, "energy_without_thermal_terms_by_ωB97M-V_kJ_per_mol": 67.8, "centre": "Si2", "centre's_charge": 1.11, "centre's_neighbours": [{"atoms": "Si2–Si5", "group": "SiH₃(O), which leaves", "length_ang": 2.467, "bond_order": 0.71, "charge": 0.44}, {"atoms": "Si2–O1", "group": "OH", "length_ang": 1.672, "bond_order": 0.69, "charge": -0.87, "hydrogen_bonds_accepted": 1, "angle_from_the_leaving_atom": 118}, {"atoms": "Si2–O3", "group": "OH", "length_ang": 1.628, "bond_order": 0.83, "charge": -0.91, "hydrogen_bonds_accepted": 0, "angle_from_the_leaving_atom": 108}, {"atoms": "Si2–Si4", "group": "SiH₃", "length_ang": 2.362, "bond_order": 0.91, "charge": 0.35, "angle_from_the_leaving_atom": 103}, {"atoms": "Si2–O6", "group": "OH(O)(Si)", "length_ang": 2.702, "bond_order": 0.11, "charge": -0.41, "hydrogen_bonds_accepted": 0, "angle_from_the_leaving_atom": 49}], "other_changing_bonds": [{"atoms": "Si5–O6", "length_ang": 2.144, "bond_order": 0.26}, {"atoms": "O6–O7", "length_ang": 1.696, "bond_order": 0.7}, {"atoms": "O7–H23", "length_ang": 2.031, "bond_order": 0}]}], "net_reaction": {"about": "That bond's reaction with the neutral reagent, between separate molecules in the continuum with no explicit water, each at 1 mol/L but for water, which is pure. The path's own products may differ from these, as by taking up water. Against eight measured equilibria, ωB97M-V's net reactions are 28 kJ/mol (109%) too favourable for the four in which HF replaces a borate's OH, and 6 (47%) off on average for the rest.", "smiles": "O=S(=O)(O)OO + O[Si](O)([SiH3])[SiH3] >> O=S(=O)(O)O + O[Si](O)([SiH3])O[SiH3]", "free_energy_at_25_C_kJ_per_mol": {"ωB97M-V": -568.3, "PBE0-D3(BJ)": -541.2, "r²SCAN-D4": -549.5, "LC-ωPBE-D3(BJ)": -560.0, "CCSD(T)": -575.8, "ωB97M-V in C-PCM": -569.9}, "energy_without_thermal_terms_by_ωB97M-V_kJ_per_mol": -572.9}, "other_saddles_or_held_points": {"about": "These are the structures' own B3LYP-D4 energies, with no thermal terms, above the reactants' complex. None is on the paths above.", "list": [{"between": ["the reactants' complex", "a side reaction's product"], "is_a_saddle": false, "energy_kJ_per_mol": 98.2, "changing_bonds_ang": ["Si–O 3.37"]}, {"between": ["the products' complex", "an intermediate with the bond whole"], "is_a_saddle": true, "energy_kJ_per_mol": 100.9, "changing_bonds_ang": ["Si–Si 2.41", "Si–O 2.56", "Si–O 1.85", "O–O 1.55", "O–H 1.55", "O–H 1.02"]}, {"between": ["the reactants' complex", "an intermediate with the bond whole"], "is_a_saddle": true, "energy_kJ_per_mol": 137.6, "changing_bonds_ang": ["Si–O 2.10", "O–H 2.29", "O–H 1.04", "O–H 1.50"]}, {"between": ["an intermediate with the bond whole", "an adduct"], "is_a_saddle": true, "energy_kJ_per_mol": 147.2, "changing_bonds_ang": ["Si–O 2.79", "Si–O 2.25"]}, {"between": ["the reactants' complex", "an intermediate with the bond whole"], "is_a_saddle": true, "energy_kJ_per_mol": 151.4, "changing_bonds_ang": ["Si–O 2.02", "O–H 2.36", "O–H 1.10", "O–H 1.06", "O–H 1.35", "O–H 1.44"]}]}, "starts_in_the_search": 16921, "doubts": ["Some of these results are doubtful; see the notes after them."], "series": ["Si–SiH₃, with OH or SiH₃ on the centre, in which what changes is the number of SiH₃ groups on the centre", "Si(SiH₃)–SiH₃, with H or OH on the centre, in which what changes is the number of OH groups on the centre", "Si(SiH₃)–SiH₃, with OH or F on the centre, in which what changes is the number of F groups on the centre", "M(OH)₂ with two M′H₃ groups, one of which leaves, in which what changes is the elements M and M′", "Si(SiH₃)(OH)₂–SiH₃ with each etchant"], "structures_ang": {"the separate cluster": ["O -1.272 -1.494 0.429", "Si -0.250 -0.180 0.429", "O -0.117 0.490 1.946", "Si -1.259 1.321 -1.077", "Si 1.951 -0.820 -0.104", "H -1.014 -2.288 0.924", "H -0.899 0.903 2.347", "H -2.605 1.724 -0.587", "H -0.422 2.542 -1.217", "H -1.409 0.693 -2.417", "H 2.867 0.349 -0.034", "H 1.998 -1.378 -1.482", "H 2.433 -1.861 0.844"], "the reactants' complex": ["O 0.447 1.284 0.770", "Si -0.679 1.246 -0.469", "O -1.243 -0.319 -0.626", "Si -2.541 2.530 0.180", "Si 0.437 1.954 -2.415", "O 2.799 0.081 0.427", "O 2.327 -0.880 -0.534", "S 2.375 -2.412 0.094", "O 3.758 -2.707 0.384", "O 1.799 -3.124 -1.034", "O 1.534 -2.391 1.291", "O -0.339 -1.968 -2.443", "O -0.699 0.306 3.109", "O -0.969 -1.740 1.511", "H 0.118 1.054 1.672", "H -0.885 -0.917 -1.358", "H -2.153 3.948 0.397", "H -3.598 2.479 -0.864", "H -3.099 1.989 1.450", "H 0.880 3.362 -2.242", "H 1.619 1.101 -2.698", "H -0.499 1.884 -3.567", "H -1.507 0.753 3.412", "H 1.946 0.567 0.628", "H 0.005 -1.543 -3.245", "H 0.437 -2.402 -2.028", "H -0.935 -1.036 2.240", "H -0.151 0.184 3.902", "H -1.167 -1.220 0.650", "H -0.014 -2.062 1.406"], "saddle 1": ["O 0.533 -1.396 -0.761", "Si -0.410 -0.172 -1.485", "O -2.067 -0.353 -1.321", "Si -0.425 -1.032 -3.745", "Si 0.748 1.832 -2.108", "O -0.309 0.774 0.194", "O -0.757 0.033 1.440", "S -0.053 0.664 2.778", "O -0.633 1.985 2.978", "O 1.381 0.709 2.505", "O -0.451 -0.331 3.756", "O 0.789 -2.885 3.051", "O 2.046 -1.547 1.264", "O -1.758 2.698 0.669", "H 0.672 -2.194 -1.294", "H -2.471 -0.004 -0.510", "H 0.909 -0.922 -4.412", "H -0.822 -2.470 -3.869", "H -1.374 -0.260 -4.601", "H 0.394 2.149 -3.521", "H 2.199 1.493 -2.081", "H 0.558 3.076 -1.313", "H 1.986 -0.651 1.707", "H -1.508 2.750 1.630", "H 0.142 -3.519 2.700", "H 0.254 -2.162 3.440", "H 1.580 -2.188 1.924", "H 1.441 -1.480 0.426", "H -1.473 3.529 0.244", "H -1.123 1.875 0.314"], "the products' complex": ["O -0.241 -1.129 -0.056", "Si 0.962 -1.072 1.062", "O 1.795 0.326 0.706", "Si 2.362 -2.944 1.033", "Si -0.736 -0.108 3.555", "O 0.233 -0.944 2.508", "O -1.793 2.164 -0.077", "S -2.780 1.211 -0.615", "O -4.147 1.636 -0.406", "O -2.651 -0.109 0.265", "O -2.469 0.831 -1.995", "O -0.220 -0.609 -2.657", "O 0.732 2.320 -0.615", "O 1.244 1.649 -2.993", "H -1.738 -0.522 0.164", "H 0.924 2.097 -1.618", "H 1.590 -4.150 1.425", "H 2.911 -3.136 -0.333", "H 3.485 -2.751 1.987", "H -2.064 -0.760 3.605", "H -0.105 -0.145 4.893", "H -0.878 1.295 3.099", "H 1.167 1.588 -0.075", "H 2.606 0.548 1.191", "H -1.093 -0.160 -2.555", "H -0.077 -1.055 -1.037", "H -0.349 -1.315 -3.309", "H -0.267 2.247 -0.451", "H 0.764 0.783 -3.037", "H 0.830 2.214 -3.665"], "saddle 2": ["O -1.507 -0.052 -1.218", "Si -1.303 -1.084 0.082", "O -1.121 -0.188 1.429", "Si -3.196 -2.472 0.341", "Si 0.550 -2.709 -0.031", "O 1.189 -0.877 -0.941", "O 2.613 -0.373 -1.713", "S 3.143 0.953 -0.998", "O 2.181 2.019 -1.309", "O 3.227 0.681 0.433", "O 4.425 1.128 -1.656", "O 0.482 3.063 0.364", "O 1.077 1.185 2.060", "O -1.772 2.635 -0.684", "H -2.014 -0.348 -1.992", "H -0.276 0.285 1.659", "H -3.200 -3.494 -0.737", "H -4.437 -1.657 0.250", "H -3.135 -3.144 1.662", "H 0.811 -3.419 -1.303", "H -0.300 -3.686 0.751", "H 1.741 -2.522 0.824", "H 0.599 -0.632 -1.687", "H 1.147 2.709 -0.312", "H 0.605 2.444 1.155", "H -0.471 2.900 -0.034", "H 1.902 0.921 1.583", "H 1.313 1.306 2.993", "H -1.763 1.673 -0.905", "H -2.510 2.754 -0.065"]}, "notes_on_the_results": {"doubts": ["By r²SCAN-D4, saddle 2 is lower than saddle 1, so its own lowest path would cross that one."]}, "run_times": ["search by a learned potential (OrbMol-v2) plus a model of solvation, 4 runs (30 atoms): 351 to 1,031 s each on 32 vCPUs (AMD EPYC).", "convergence of saddles, with the descents to their ends, by B3LYP-D4 in C-PCM water, in PySCF, 10 runs (30 atoms): 538 to 5,826 s each on 16 vCPUs (AMD EPYC, Intel Xeon).", "relaxation of the lowest candidates by B3LYP-D4 in C-PCM water, in PySCF, 4 runs (30 atoms): 240 to 899 s each on 16 vCPUs (AMD EPYC, Intel Xeon).", "vibrations by B3LYP-D4 in C-PCM water, in PySCF, 5 runs (30 atoms): 953 to 1,187 s each on 32 vCPUs (AMD EPYC, Intel Xeon).", "def2-TZVPD single points in PySCF, in four functionals in SMD water, and in ωB97M-V also in C-PCM and a vacuum, 8 runs (30 atoms): 813 to 1,399 s each on 8 vCPUs (AMD EPYC, Intel Xeon).", "search by a learned potential (OrbMol-v2) plus a model of solvation, 7 runs (13 to 30 atoms): 25 to 1,000 s each on 16 vCPUs (AMD EPYC, Intel Xeon).", "relaxation of the lowest candidates by B3LYP-D4 in C-PCM water, in PySCF, 4 runs (7 to 14 atoms): 51 to 145 s each on 4 vCPUs (AMD EPYC).", "vibrations by B3LYP-D4 in C-PCM water, in PySCF, 3 runs (7 to 13 atoms): 86 to 368 s each on 4 vCPUs (AMD EPYC).", "relaxation of the lowest candidates by B3LYP-D4 in C-PCM water, in PySCF, 2 runs (17 atoms): 199 to 1,300 s each on 8 vCPUs (AMD EPYC).", "vibrations by B3LYP-D4 in C-PCM water, in PySCF, 3 runs (14 to 17 atoms): 86 to 281 s each on 16 vCPUs (AMD EPYC).", "def2-TZVPD single points in PySCF, in four functionals in SMD water, and in ωB97M-V also in C-PCM and a vacuum, 6 runs (7 to 17 atoms): 83 to 347 s each on 4 vCPUs (AMD EPYC).", "search by a learned potential (OrbMol-v2) plus a model of solvation, 2 runs (7 to 8 atoms): 141 to 193 s each on 4 vCPUs (AMD EPYC).", "ωB97M-V/def2-QZVPPD single point in SMD water, in PySCF, 4 runs (30 atoms): 281 to 656 s each on 32 vCPUs (AMD EPYC, Intel Xeon).", "ωB97M-V/def2-QZVPPD single point in SMD water, in PySCF (13 atoms): 96 s on 4 vCPUs (AMD EPYC).", "ωB97M-V/def2-QZVPPD single point in SMD water, in PySCF (17 atoms): 125 s on 8 vCPUs (AMD EPYC)."]}